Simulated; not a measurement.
{"formula": "W2TeS3", "space_group": "P-6m2", "property": "electric field gradients and quadrupole couplings", "method": {"name": "r²SCAN+rVV10", "program": "dft", "known_error": "In our tests on 74 crystals, 83 quadrupole couplings of various elements lay typically 10% from the measured ones, and within 25% four times in five, though small ones can be far off."}, "notes": ["The gradients are for atoms at rest. Vzz is the tensor's principal value of largest size. A coupling is the size of eQVzz/h, for the isotope's tabulated quadrupole moment Q (Stone, IAEA, INDC(NDS)-0833, 2021). A site's number counts its element's sites in the structure's order.", "Spin–orbit coupling is left out, which can move the gradients at and beside W and Te. In our tests it moved some heavy elements' by next to nothing, and Bi's in Bi₂Se₃ by over half.", "We haven't compared a gradient at W1, W2 and W3 with measurement, so the known error doesn't cover it."], "caution": "The crystal's structure or ground state is in some doubt; see the notes after the results.", "structure": {"cell": {"a": 3.251, "c": 25.922}, "sites": [["W", "1a", 0, 0, 0], ["W", "1b", 0, 0, 0.5], ["W", "2h", "1/3", "2/3", 0.2385], ["Te", "2h", "1/3", "2/3", 0.4259], ["S", "2g", 0, 0, 0.1793], ["S", "2g", 0, 0, 0.2978], ["S", "2h", "1/3", "2/3", 0.0593]], "relaxed_in": "r²SCAN+rVV10", "starting_structure": "a calculated one from the Alexandria database"}, "values": {"sites": {"W1": {"Vzz_1e21_V_per_m2": -19.3, "asymmetry": 0.0}, "W2": {"Vzz_1e21_V_per_m2": -3.81, "asymmetry": 0.0}, "W3": {"Vzz_1e21_V_per_m2": -19.2, "asymmetry": 0.0}, "Te": {"Vzz_1e21_V_per_m2": -12.9, "asymmetry": 0.0}, "S1": {"Vzz_1e21_V_per_m2": -5.49, "asymmetry": 0.0, "Vzz_axis": "along c", "isotope": "33S", "quadrupole_coupling_size_MHz": 9.21, "highest_NQR_line_MHz": 4.61}, "S2": {"Vzz_1e21_V_per_m2": -5.25, "asymmetry": 0.0, "Vzz_axis": "along c", "isotope": "33S", "quadrupole_coupling_size_MHz": 8.81, "highest_NQR_line_MHz": 4.41}, "S3": {"Vzz_1e21_V_per_m2": -5.49, "asymmetry": 0.0, "Vzz_axis": "along c", "isotope": "33S", "quadrupole_coupling_size_MHz": 9.21, "highest_NQR_line_MHz": 4.6}}}, "ground_state": {"method": "r²SCAN+rVV10", "program": "dft", "energy_above_hull_meV_per_atom": 74, "magnetic_order": "none"}, "notes_on_the_results": {"notes": ["By Löwdin's projections, S1's p orbital along the axis of Vzz holds 1.56 electrons, and the two across it 1.40 each on average; S2's p orbital along the axis of Vzz holds 1.56 electrons, and the two across it 1.41 each on average; S3's p orbital along the axis of Vzz holds 1.56 electrons, and the two across it 1.40 each on average. These counts move charge from anions to cations, so they compare only between sites with like neighbours, and to about 0.03 electron. In our tests an imbalance of under 0.2 electron followed the gradient poorly.", "The remaining notes are on the crystal's structure and ground state.", "Learned potentials relaxed some other structures of this formula and put them higher, and DFT didn't calculate them, so one may still be lower.", "In r²SCAN+rVV10, a gap as narrow as this crystal's is often half the real one, or less.", "Spin–orbit coupling takes the ground state's density of states at the Fermi level from 0.00 to 0.02 per eV per atom."]}, "run_times": {"this_property": ["r²SCAN+rVV10 single point with electric field gradients (12 atoms, 1,200 k-points): 14 s on 16 vCPUs (AMD EPYC).", "r²SCAN+rVV10 single point with electric field gradients (12 atoms, 450 k-points): 48 s on 4 vCPUs (Intel Xeon).", "r²SCAN+rVV10 single point (12 atoms, 450 k-points): 53 s on 4 vCPUs (Intel Xeon).", "Together these used 10 vCPU-minutes."]}}